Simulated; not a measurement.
{"formula": "ZnAu2(CN)4", "space_group": "C2/c", "property": "lattice thermal conductivity", "of": {"temperature_K": 300}, "method": {"name": "the phonons' Boltzmann equation with three-phonon, four-phonon and isotope scattering, and wave-like tunnelling between branches, on forces from r²SCAN", "program": "The DFT code, phono3py 4.13 and FourPhonon 1.3, with our own scripts for the force constants", "known_error": "In our tests near 300 K, some in PBEsol, crystals that were too anharmonic for this method or had imaginary modes came out at 0.3 to 4 times the measured value."}, "notes": ["An element's sites are numbered in the order in which the structure lists them.", "Wavevectors q are in the reciprocal axes of the conventional cell.", "The values leave out spin–orbit coupling.", "The remaining notes are on the crystal's structure and ground state.", "A real form can lie above another if it is made at high pressure or temperature. DFT can also misrank two forms, as r²SCAN puts rutile above anatase, and hcp Co above bcc.", "The gap in r²SCAN is typically 20 to 30% too narrow, by our tests.", "With spin–orbit coupling a gap in r²SCAN is usually too narrow, so it needn't be nearer the real one than the gap without."], "caution": "Some of these results are doubtful; see the notes after them.", "structure": {"cell": {"a": 9.993, "b": 10.683, "c": 15.686, "beta": 98.73}, "sites": [["Zn", "8f", 0.228, 0.4676, 0.2432], ["Au", "4a", 0, 0, 0], ["Au", "4c", 0.25, 0.25, 0], ["Au", "8f", 0.079, 0.3025, 0.5095], ["C", "8f", 0.0081, 0.3781, 0.0995], ["C", "8f", 0.0881, 0.0051, 0.3956], ["C", "8f", 0.1613, 0.2257, 0.6192], ["C", "8f", 0.2247, 0.3428, 0.8898], ["N", "8f", 0.0685, 0.4202, 0.1618], ["N", "8f", 0.1428, 0.0042, 0.3357], ["N", "8f", 0.2069, 0.1722, 0.681], ["N", "8f", 0.2131, 0.4003, 0.8266]], "relaxed_in": "r²SCAN", "starting_structure": "a measured one from the Crystallography Open Database"}, "values": {"conductivity_W_per_m_K": null}, "ground_state": {"method": "r²SCAN", "program": "dft", "energy_above_hull_meV_per_atom": 281, "magnetic_order": "none"}, "notes_on_the_results": {"notes": ["The conductivity isn't settled, since the calculation gives its phonons a mean width of 26.8% of their frequencies, counting none as over 100%, which is too wide for the method, whose limit is 8%. That width may be the method's error, since the crystal has stiff bonds, with phonons up to 2261 cm⁻¹, and where such bonds swing, as in a molecular ion, this method can overstate four-phonon scattering. Without four-phonon scattering, whose calculated rates are unsure once they are so high, the mean width would be 2.7%. The fitted force constants give no imaginary phonon.", "The solution itself came to 0.82 W/(m K), as a mean over directions. That and the figures below may be far off, and count as no values. In our tests, crystals that were too anharmonic mostly came out at 0.4 to 0.9 times their measured conductivities, but CuI at 4 times. The force constants were fitted to the forces in 70 randomly displaced supercells, with Born charges found by perturbation theory with r²SCAN.", "By direction, the solution came to 0.44 W/(m K) along a, 0.49 along b and 1.51 along c.", "The heat capacity is 1.65 MJ/(m³ K). In displacements as large as classical thermal motion's, the cubic forces are 16% of the harmonic ones. The strongest bonds set that figure, which says little of a loosely held atom. Over all the modes, most of which carry little heat, the phonons' widths are on average 26.8% of their frequencies, and would be 2.7% without four-phonon scattering. Four-phonon collisions make 57% of the scattering of those that carry the heat.", "Half of the heat is carried by phonons below 20 cm⁻¹, and nine tenths below 157, in a spectrum that reaches 2261 and whose widest gap runs from 576 to 2221. Half is carried by free paths of over 3.5 nm, in modes that hold 0.94% of the heat capacity. Half is carried by phonons that are faster than 1.2 km/s, and half by those that live longer than 3.5 ps. These medians follow whichever modes still carry the heat, so more scattering can raise them. Those figures are of the mean over directions. In the worst one, half of the heat is carried by modes that hold 0.60% of the heat capacity, and the carriers' velocities have a median component that way of 0.66 km/s, and their lifetimes a median of 3.5 ps. In the best, those are 0.74%, 1.2 km/s and 3.1 ps.", "By frequency, in steps of 20 cm⁻¹ from zero, the shares of the heat are 50, 18, 8, 5, 5, 1, 1, 2, 2 and 2%, with 5% above 200. By branch, counted from the lowest at each wavevector, the first 6 carry 21, 25, 7, 7, 2 and 2%, and the other 126 together 36%.", "These are the 8 modes with the largest shares of the heat on this mesh of 90 wavevectors, each with its number of equivalent wavevectors, its frequency, speed and lifetime, and their joint share: branch 2 at q = (1/5, 0, 0), ×2, 9 cm⁻¹, 2.4 km/s, 13 ps, 6.1%; branch 2 at q = (1/5, 1/3, 0), ×4, 19 cm⁻¹, 2.4 km/s, 4.1 ps, 5.3%; branch 2 at q = (0, 1/3, 1/3), ×4, 14 cm⁻¹, 1.6 km/s, 6.8 ps, 4.0%; branch 4 at q = (0, 1/3, 0), ×2, 20 cm⁻¹, 1.9 km/s, 6.6 ps, 3.5%; branch 1 at q = (1/5, 1/3, −1/3), ×4, 14 cm⁻¹, 1.5 km/s, 7.6 ps, 3.4%; branch 3 at q = (1/5, 0, 0), ×2, 12 cm⁻¹, 2.1 km/s, 7.3 ps, 2.9%; branch 2 at q = (1/5, 0, −1/3), ×2, 13 cm⁻¹, 1.7 km/s, 9.0 ps, 2.6%; branch 1 at q = (0, 0, 1/3), ×2, 10 cm⁻¹, 1.2 km/s, 17 ps, 2.6%. The modes nearest Γ also stand for the longer waves that the mesh misses, so their shares, and those of the lowest frequencies, depend on the mesh. The four-phonon rates are sampled at random, so the lifetime and share of a mode that is scattered mostly that way can be far off.", "It would be 42% higher without four-phonon scattering, the same with one isotope of each element, and the same by relaxation times. Tunnelling between modes gives 78% of it, or 0.63 W/(m K), which is left out of the shares of the heat above. Our own correction for the longest sound waves, which phono3py's mesh samples poorly, gives 4% of the conductivity. In grains of 100 nm, whose walls scatter every phonon, it is 0.80 W/(m K), or 98% as much. That includes 0.63 W/(m K) of tunnelling, which was calculated again with the walls' scattering added to the modes' widths. Of the heat in those grains, tunnelling aside, half is carried below 20 cm⁻¹ and nine tenths below 162, and the lowest three branches carry 51%. With tunnelling, the conductivity within such a grain is 0.43 W/(m K) along a, 0.48 along b and 1.48 along c. Tunnelling isn't calculated again for the mean values without four-phonon scattering and with one isotope of each element, but is held at 0.63 W/(m K).", "By the fitted force constants, the lowest optical mode at Γ is 16 cm⁻¹, with 83% of its kinetic energy on Au (35% on Au3 and 34% on Au2); and the lowest mode of the waves that double the cell, at q = (1/2, 1/2, 1/2), is 12 cm⁻¹, with 70% of its kinetic energy on Au (30% on Au2 and 20% on Au3) and 12% on Zn. Under 40 cm⁻¹ the fit can be off by tens of cm⁻¹, and can hide a weak instability. A mode can be low because its atoms are heavy, so these shares needn't show which atom is held most loosely.", "At 300 K its phonons are strongly damped. Heat then also shifts their frequencies, which is left out, and can change the value by a third or more. The widths and the four-phonon share may be too high, and the conductivity too low, since the crystal has stiff bonds, with phonons up to 2261 cm⁻¹, and where such bonds swing, as in a molecular ion, this method can overstate four-phonon scattering.", "In its harmonic spectrum, by frozen waves, a mode at Γ or on the zone's boundary is too soft, beside the calculation's noise, to be sure of its frequency or that it's real.", "The remaining notes are on the crystal's structure and ground state.", "Another structure of this formula, one from the Materials Project in space group P6_422, lies 8 meV per atom below the crystal.", "The ground state's band edges weren't searched for again with spin–orbit coupling, so its gap with that may be too wide."]}, "run_times": {"this_property": ["Drawing of randomly displaced supercells: 8 s on 4 vCPUs (Intel Xeon).", "r²SCAN single point, 74 runs: from 10 s (176 atoms, 1 k-point) to 50 s (220 atoms, 2 k-points) on 16 vCPUs, summing to 34 min.", "r²SCAN DFPT permittivity and Born charges with their ground state (44 atoms, 16 k-points, further k-points of its own for the field's response): 89 s on 16 vCPUs (AMD EPYC).", "phono3py and FourPhonon, phonon Boltzmann transport with three-phonon scattering and randomly sampled four-phonon processes, after a fit of force constants to given forces (44 atoms, 90 three-phonon q-points): 20 min on 16 vCPUs (AMD EPYC).", "Together these used 15 vCPU-hours."]}}